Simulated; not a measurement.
{"formula": "B8O", "space_group": "Cm", "property": "relaxed structure and formation energy", "method": {"name": "r²SCAN", "program": "dft", "known_error": "On alloys and other crystals with few anions or none in our tests, it missed measured formation enthalpies by 0.05 eV per atom and volumes by 1.5% on average. Its competing phases and elements may have used one too. Put on one zero, their energies agreed within 0.13 meV per atom in nine of ten, but about one magnetic run in fifty ended in another state."}, "notes": ["A learned potential took the relaxation's first steps, and DFT finished it. No distortion of lower symmetry was looked for, except any that an order of spins or orbitals brings, so the crystal may be unstable against one.", "The hull is built from a list of measured and predicted phases of these elements, in the same method. Most of those were relaxed by a learned potential and then loosely by DFT, which in a few left the potential's cell as it was.", "A label such as B1 counts that element's sites, in the structure's order.", "The formation energy is relative to α-rhombohedral B and O₂ molecules.", "The relaxed crystal is itself among the listed phases, one from the Materials Project.", "The gap in r²SCAN is typically 20 to 30% too narrow, by our tests."], "caution": "Some of these results are doubtful; see the notes after them.", "structure": {"cell": {"a": 8.77, "b": 5.301, "c": 9.117, "beta": 110.2}, "sites": [["B", "2a", 0, 0, 0], ["B", "2a", 0.0739, 0, 0.655], ["B", "2a", 0.2031, 0, 0.9864], ["B", "2a", 0.3724, 0, 0.1438], ["B", "2a", 0.4973, 0, 0.4758], ["B", "2a", 0.5792, 0, 0.1527], ["B", "2a", 0.7053, 0, 0.4829], ["B", "2a", 0.8664, 0, 0.6534], ["B", "4b", 0.0023, 0.2204, 0.2065], ["B", "4b", 0.0751, 0.2609, 0.9216], ["B", "4b", 0.0768, 0.2349, 0.4134], ["B", "4b", 0.2022, 0.1659, 0.8186], ["B", "4b", 0.2068, 0.3305, 0.3138], ["B", "4b", 0.3672, 0.3344, 0.8245], ["B", "4b", 0.3714, 0.1698, 0.3094], ["B", "4b", 0.4949, 0.2373, 0.7179], ["O", "2a", 0.1029, 0, 0.5047], ["O", "2a", 0.4654, 0, 0.6264], ["O", "2a", 0.6107, 0, 0.0067]], "relaxed_in": "r²SCAN", "before_relaxation": {"source": "a calculated one from the Materials Project", "space_group": "Cm", "cell": {"a": 8.769, "b": 5.306, "c": 9.123, "beta": 110.22}, "sites": [["B", "2a", 0, 0, 0], ["B", "2a", 0.0739, 0, 0.655], ["B", "2a", 0.2032, 0, 0.9862], ["B", "2a", 0.3725, 0, 0.1436], ["B", "2a", 0.4971, 0, 0.4755], ["B", "2a", 0.5793, 0, 0.1527], ["B", "2a", 0.7054, 0, 0.4827], ["B", "2a", 0.8662, 0, 0.6534], ["B", "4b", 0.0023, 0.2205, 0.2063], ["B", "4b", 0.0752, 0.2606, 0.9215], ["B", "4b", 0.0768, 0.2351, 0.4131], ["B", "4b", 0.2023, 0.1658, 0.8186], ["B", "4b", 0.207, 0.3306, 0.3137], ["B", "4b", 0.3671, 0.3345, 0.8245], ["B", "4b", 0.3713, 0.1697, 0.3091], ["B", "4b", 0.4947, 0.2375, 0.7178], ["O", "2a", 0.1025, 0, 0.5044], ["O", "2a", 0.4656, 0, 0.6264], ["O", "2a", 0.6105, 0, 0.0065]]}}, "values": {"formation_energy_eV_per_atom": -0.566, "energy_above_hull_meV_per_atom": 20, "cohesive_energy_eV_per_atom": 6.38, "band_gap_eV": 2.45, "density_g_per_cm3": 2.57, "volume_Å3_per_atom": 7.37, "magnetic_order": "none", "dimensions_of_bonding": 3, "is_polar": true, "nearest_neighbours_Å": {"B–O": 1.45, "B–B": 1.67}, "neighbours": {"B1 and B9": "5 B at 1.77 to 1.84 Å", "B2, B5, B6, B10, B11 and B16": "1 O at 1.45 to 1.49 Å and 5 B at 1.74 to 1.81 Å", "B3, B4, B7, B8, B12, B13, B14 and B15": "6 B at 1.67 to 1.84 Å", "O1 and O2": "3 B at 1.47 to 1.49 Å", "O3": "3 B (1 at 1.45 and 2 at 1.46 Å)"}, "lowest_mixture_of_other_formulas": [{"formula": "B6O", "space_group": "R-3m", "share_of_atoms": 0.778, "formation_energy_eV_per_atom": -0.753, "structure_is_from": "the Materials Project"}, {"formula": "B", "share_of_atoms": 0.222}], "energy_above_that_mixture_meV_per_atom": 20}, "notes_on_the_results": {"notes": ["Another structure of this formula, one from the Materials Project in space group P2_1/m, is level with the crystal, and has nearly the same volume.", "No moments survive from a start with parallel spins.", "Whether the band gap is direct is left open, since the calculated cell is nearly 2 copies of a smaller one, whose bands it folds together."]}, "run_times": {"relaxation_and_ground_state": ["The learned potential PET-MAD, first guess at the structure, which DFT may not use (27 atoms): 17 s on 4 vCPUs (Intel Xeon).", "r²SCAN single point, 2 runs (27 atoms): 32 s (192 k-points) and 41 s (63 k-points, spin-polarised) on 4 vCPUs (Intel Xeon).", "r²SCAN relaxation (27 atoms, 63 k-points, 6 steps): 22 s on 4 vCPUs (Intel Xeon 6975P-C).", "r²SCAN single point with band energies, 5 runs (27 atoms, 63 k-points): from 11 s (bands at 15 k-points) to 56 s (bands at 78 k-points) on 4 vCPUs, summing to 2.2 min.", "Together these used 16 vCPU-minutes."]}}